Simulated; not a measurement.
{"formula": "VFeCo2", "space_group": "P4/mmm", "property": "Bader charges", "method": {"name": "r²SCAN, with Bader's analysis of the density", "program": "our DFT code", "known_error": "In our tests on over 100 crystals, our DFT code's and VASP's mean charges of an element differed by 0.01 e in the median, and by about 0.3 e at most, in perchlorates, where our DFT code's match a calculation with all the electrons."}, "notes": ["A Bader charge is not an oxidation state: in a salt it's usually smaller, and in an alloy it also counts how the atoms share the space.", "Our own script averages the atoms' charges, and gives any maximum of the density on a bond between two like atoms of a non-metal or metalloid to those atoms.", "Electrons between the atoms, as in an electride, count as an atom's unless the density has a maximum there.", "The remaining notes are on the crystal's structure and ground state.", "r²SCAN puts the magnetic metals Cr, Fe and Co too low in energy beside many of their compounds, so one that has been made can seem unstable, most of all where that element is among its competing phases.", "r²SCAN can give a metal moments that are too large, or that the real one lacks, and can choose the wrong order."], "structure": {"cell": {"a": 3.581, "c": 3.512}, "sites": [["V", "1a", 0, 0, 0], ["Fe", "1c", 0.5, 0.5, 0], ["Co", "2e", 0, 0.5, 0.5]], "relaxed_in": "r²SCAN", "starting_structure": "a calculated one from the Alexandria database"}, "values": {"mean_charges_e": {"V": 1.02, "Fe": -0.07, "Co": -0.48}, "mean_basin_volumes_Å3": {"V": 9.4, "Fe": 11.4, "Co": 12.1}}, "ground_state": {"method": "r²SCAN", "program": "our DFT code", "energy_above_hull_meV_per_atom": 147, "magnetic_order": "ferrimagnetic"}, "run_times": {"this_property": ["Our DFT code, r²SCAN single point with Bader charges (4 atoms, 4,394 k-points, spin-polarised): 80 s on 4 vCPUs (AMD EPYC)."]}}